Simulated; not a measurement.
{"formula": "MgRhCu4", "space_group": "F-43m", "property": "Bader charges", "method": {"name": "r²SCAN, with Bader's analysis of the density", "program": "our DFT code", "known_error": "In our tests on over 100 crystals, our DFT code's and VASP's mean charges of an element differed by 0.01 e in the median, and by about 0.3 e at most, in perchlorates, where our DFT code's match a calculation with all the electrons."}, "notes": ["A Bader charge is not an oxidation state: in a salt it's usually smaller, and in an alloy it also counts how the atoms share the space.", "Our own script averages the atoms' charges, and gives any maximum of the density on a bond between two like atoms of a non-metal or metalloid to those atoms.", "Electrons between the atoms, as in an electride, count as an atom's unless the density has a maximum there."], "values": {"mean_charges_e": {"Mg": 1.63, "Rh": -0.72, "Cu": -0.23}, "mean_basin_volumes_Å3": {"Mg": 5.5, "Rh": 20.0, "Cu": 12.9}}, "structure": {"cell": {"a": 6.762}, "sites": [["Mg", "4a", 0, 0, 0], ["Rh", "4c", 0.25, 0.25, 0.25], ["Cu", "16e", 0.6249, 0.6249, 0.6249]], "relaxed_in": "r²SCAN", "starting_structure": "a calculated one from the Alexandria database"}, "ground_state": {"method": "r²SCAN", "program": "our DFT code", "energy_above_hull_meV_per_atom": 72, "magnetic_order": "none"}, "run_times": {"this_property": ["Our DFT code, r²SCAN single point with Bader charges (6 atoms, 11×11×11 k-mesh): 15 s on 4 vCPUs (AMD EPYC)."]}}